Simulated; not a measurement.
{"formula": "GaAlO3", "space_group": "R32", "property": "point defect", "of": {"defect": "Cr on Ga's site"}, "method": {"name": "HSE06 supercell at one k-point, with the atoms relaxed from where r²SCAN left them after a search in PBEsol, and corrected for its size, with r²SCAN's changes of energy in a larger supercell of 190 atoms", "program": "VASP 6.6.1, with our DFT code for the band gap and the permittivities, and pydefect 0.10.1 for the correction", "known_error": "Twelve levels of V to Ni in five semiconductors, none an oxide or halide, lay 0.2 eV too near the valence band on average and up to 0.75; those tests had no larger supercell and no relaxation in the hybrid."}, "notes": ["Charges from +3 to −1 were calculated, in a supercell of 80 atoms whose images lie 9.8 Å apart. There, at one mean-value k-point, away from Γ, VASP relaxed 38 defect structures with PBEsol, and then, with r²SCAN, the best at each charge that the defect held. A relaxation stops, often at its first step in the second functional, once it is predicted to gain under 4 meV more in the first or 8 meV in the second, and that gain is counted. One that runs out of steps may have up to 50 meV left. The size correction (after Kumagai and Oba) uses a static permittivity of 10.7 to 14.9 by axis.", "Only the nearest neighbours are listed, so longer bonds may be left out.", "The remaining notes are on the crystal's structure and ground state.", "The gap in r²SCAN is typically 20 to 30% too narrow, by our tests."], "caution": "Some of these results are doubtful; see the notes after them.", "structure": {"cell": {"a": 4.876, "c": 13.212}, "sites": [["Ga", "6c", 0, 0, 0.1043], ["Al", "6c", 0, 0, 0.3971], ["O", "9d", 0.3165, 0, 0], ["O", "9e", 0.7055, 0, 0.5]], "relaxed_in": "r²SCAN", "starting_structure": "an ordered model of a disordered alloy, made by putting other elements into a structure from the Materials Project or the Crystallography Open Database and relaxing it with the learned potential PET-OMat"}, "values": {"host_band_gap_eV": 6.03, "stable_charges": [2, 1, 0, -1], "further_charges_may_be_stable": true, "transition_levels": [{"charges": "+2/+1", "above_valence_band_eV": 0.45, "below_conduction_band_eV": 5.58}, {"charges": "+1/0", "above_valence_band_eV": 1.37, "below_conduction_band_eV": 4.66}, {"charges": "0/-1", "above_valence_band_eV": 5.6, "below_conduction_band_eV": 0.43}], "capture_of_a_carrier": {"charge_before": 1, "captures": "electron", "zero_phonon_line_eV": 4.66, "relaxation_energy_eV": 1.22, "mean_phonon_energy_meV": 89, "huang_rhys_factor": 13.7, "classical_barrier_to_nonradiative_capture_eV": 2.43, "emission_peak_if_radiative_eV": 3.44, "emission_width_at_300_K_eV": 0.8}}, "ground_state": {"method": "r²SCAN", "program": "our DFT code", "energy_above_hull_meV_per_atom": 20, "magnetic_order": "none"}, "notes_on_the_results": {"notes": ["VASP then relaxed the perfect cell and five of the defect's structures in HSE06, on the same lattice. The perfect cell's atoms hardly moved. The valence-band top is the perfect cell's highest level, moved by r²SCAN's step from its k-point to the true top. The gap of 6.03 eV is HSE06's by our DFT code on r²SCAN's structure, plus the 0.01 eV by which relaxing widened it at the cell's k-point.", "The study in r²SCAN has these doubts. At a charge of +3, but for the move of the valence-band top to HSE06's, holes are bound hardly more deeply than in the perfect crystal, if at all, and may lie on the host. So that charge isn't counted. Whether a charge more positive than +2 is stable isn't known, since that turns on an energy that this method can't give. The hybrid started only from its structures, so a level beside a charge of +3 isn't settled here either.", "With r²SCAN, VASP also relaxed the states that are stable or nearly so in a larger supercell, of 190 atoms whose images lie 13.0 Å apart, and corrected them likewise. That changed their energies by −0.07 eV at +3, 0.00 eV at +2, 0.00 eV at +1, 0.00 eV at 0 and −0.04 eV at −1. HSE06 wasn't run in that cell, and its energies at those charges are given the same changes.", "As the Fermi level rises through the gap, the defect's charge goes from +2 to +1, then 0, then −1. (+2/+1) lies 0.45 eV above the valence-band top and 5.58 eV below the conduction-band bottom. (+1/0) lies 1.37 eV above the valence-band top and 4.66 eV below the conduction-band bottom. (0/−1) lies 5.60 eV above the valence-band top and 0.43 eV below the conduction-band bottom.", "Counting from the valence-band top, the study from r²SCAN's energies, in HSE06's gap of 6.02 eV on r²SCAN's structure, has (+3/+2) at 0.64 eV; (+2/+1) at 1.00 eV; (+1/0) at 1.85 eV; (0/−1) at 5.99 eV. Not all of that study's levels are settled.", "At a charge of +2, with one unpaired electron and 80% of the atoms' spin on one Cr, it has 6 O at 1.67 to 2.00 Å, where Ga had 6 O at 1.91 to 2.07 Å. At a charge of +1, with two unpaired electrons and 93% of the atoms' spin on one Cr, it has 6 O at 1.80 to 2.00 Å, where Ga had 6 O at 1.91 to 2.07 Å. At a charge of 0, with three unpaired electrons and 98% of the atoms' spin on one Cr, it has 6 O at 1.95 to 2.01 Å, where Ga had 6 O at 1.91 to 2.07 Å. At a charge of −1, with four unpaired electrons and 96% of the atoms' spin on one Cr, it has 6 O at 1.97 to 2.24 Å, where Ga had 6 O at 1.91 to 2.07 Å.", "The defect's own relaxation in HSE06 gained 0.11 eV at +3, 0.05 eV at +2, 0.01 eV at +1, 0.01 eV at 0 and 0.01 eV at −1.", "At a charge of +1 the defect can capture an electron from the conduction-band bottom, which frees 4.66 eV. The atoms then move, by 1.2 amu^½ Å in mass-weighted distance, and give 1.22 eV to phonons, so the emission peaks at 3.44 eV. Of that relaxation, 0.45 eV is the correction for the cell's size, mostly for the ions' polarisation beyond it. The motion and its forces are only those within the cell. By the forces that set off that motion, the phonons' mean energy is 89 meV, and so the Huang–Rhys factor is 14. That makes the band 0.77 eV wide at half its height in the cold, and 0.80 eV at 300 K. The two states' parabolas cross 2.4 eV up, which is the classical barrier to capture without light. Any error in HSE06's gap passes into these energies. Stiff modes rule the phonons' mean energy, so the Huang–Rhys factor is a lower bound. This isn't the light of a transition within Cr's own d or f shells, which wasn't calculated. In our one test, HSE06 put the emission of C in GaN 0.6 eV too low.", "At a charge of +1 and −1 at least one starting structure didn't settle, or rearranged the whole cell, and is left out. Where Cr has a partly filled d or f shell, its levels are less sure, since its starting structures and spins are r²SCAN's, and a hybrid too can misplace such a shell.", "HSE06 often makes so wide a gap too narrow, by a few tenths of an eV or, in the widest, by over 2 eV, so levels may lie further from one edge or both than is given, and one just inside the true gap may be missed."]}, "run_times": {"this_property": ["Our DFT code, r²SCAN single point (10 atoms, 100 k-points): 5 s on 4 vCPUs (AMD EPYC).", "Our DFT code, HSE06 single point with band energies (10 atoms, 4×4×4 k-mesh, bands at 3 k-points): 18 s on 16 vCPUs (AMD EPYC).", "Our DFT code, r²SCAN single point with band energies (10 atoms, 6×6×6 k-mesh, bands at 4 k-points): 8 s on 4 vCPUs (AMD EPYC).", "Our DFT code, r²SCAN DFPT Γ-point phonons, permittivity and Born charges with their ground state (10 atoms, 100 k-points, further k-points of its own for the field's response): 11 s on 16 vCPUs (AMD EPYC).", "pydefect, finite-size charge corrections, 34 runs: 1 to 4 s each on 4 vCPUs (AMD EPYC), summing to 83 s.", "Its runs, timed or not, include those on the perfect crystal, and the semilocal search for the defect's structures."]}}